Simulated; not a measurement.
{"formula": "Ta3Mo2Cr", "space_group": "Cmmm", "property": "plasma frequency and Fermi velocity", "method": {"name": "r²SCAN", "program": "The DFT code and BoltzTraP2 26.3.1", "known_error": "In our tests on 28 metals, its plasma frequencies missed the measured ones by 13% in the median and were mostly too high, most of all in the magnets Fe and FeSn, at 1.7 and 2.6 times the measured."}, "notes": ["BoltzTraP2 interpolated the bands from 13269 irreducible k-points. The sums over the Fermi surface are at 300 K, without spin–orbit coupling. The plasma frequency is Drude's, unscreened. All electrons are taken to have one mean free path λ, which isn't calculated. Correlations that make electrons heavier are left out.", "These are the figures of the magnetic order that is given, and can change much with that order.", "The remaining notes are on the crystal's structure and ground state.", "r²SCAN puts the magnetic metals Cr, Fe and Co too low in energy beside many of their compounds, so one that has been made can seem unstable, most of all where that element is among its competing phases.", "r²SCAN can give a metal moments that are too large, or that the real one lacks, and can choose the wrong order."], "values": {"plasma_frequency_eV": 4.11, "rms_fermi_velocity_1e5_m_per_s": 3.91, "resistivity_times_mean_free_path_1e-16_ohm_m2": 12.9, "lowest_plasma_frequency_eV": 3.52, "highest_plasma_frequency_eV": 4.96, "resistivity_times_mean_free_path_along_best_axis_1e-16_ohm_m2": 9.11, "resistivity_times_mean_free_path_along_worst_axis_1e-16_ohm_m2": 17.2}, "structure": {"cell": {"a": 4.501, "b": 13.569, "c": 6.361}, "sites": [["Ta", "4k", 0, 0, 0.2511], ["Ta", "8n", 0, 0.3325, 0.2517], ["Mo", "2b", 0.5, 0, 0], ["Mo", "2c", 0.5, 0, 0.5], ["Mo", "4i", 0, 0.1669, 0], ["Cr", "4j", 0, 0.171, 0.5]], "relaxed_in": "r²SCAN", "starting_structure": "a calculated one from the Alexandria database"}, "ground_state": {"method": "r²SCAN", "program": "dft", "energy_above_hull_meV_per_atom": 62, "magnetic_order": "antiferromagnetic"}, "notes_on_the_results": {"notes": ["The plasma frequency is 4.96 eV along a, 3.69 along b and 3.52 along c, with a root mean square of 4.11. On their own k-mesh, these sums have 0.68 states per eV and atom at the Fermi level.", "The resistivity times λ is 9.11 × 10⁻¹⁶ Ω m² along a, 15.6 along b and 17.2 along c, with a harmonic mean of 12.9."]}, "run_times": {"this_property": ["r²SCAN single point with band energies, 83 runs (24 atoms, 240 k-points, spin-polarised): from 42 s (bands at 102 k-points) to 7.6 min (bands at 308 k-points) on 16 vCPUs, summing to 4.9 h.", "BoltzTraP2, band interpolation and Boltzmann transport, 5 runs (24 atoms, 28 bands): from 3 s (44 irreducible k-points) to 23 s (1,701 irreducible k-points) on 4 vCPUs (AMD EPYC), summing to 44 s.", "BoltzTraP2, band interpolation and Boltzmann transport, 2 runs (24 atoms, 28 bands): 94 s (5,040 irreducible k-points) and 12 min (13,269 irreducible k-points) on 32 vCPUs (AMD EPYC).", "Together these used 86 vCPU-hours."]}}